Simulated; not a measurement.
{"formula": "La4SiO8", "space_group": "Pnma", "property": "point defect", "of": {"defect": "Zr on La's site", "site": ["La", "4c", 0.0095, 0.25, 0.0124]}, "method": {"name": "r²SCAN supercell at one k-point, searched from several starting structures in PBEsol, corrected for its size, and set against HSE06's band edges", "program": "VASP 6.6.1, with our DFT code for the band edges and the permittivity, and pydefect 0.10.1 for the correction"}, "notes": ["The remaining notes are on the crystal's structure and ground state.", "The gap in r²SCAN is typically 20 to 30% too narrow, by our tests."], "caution": "Some of these results are doubtful; see the notes after them.", "values": {"host_band_gap_eV": 5.7, "stable_charges": [1, 0, -1, -2, -3], "transition_levels": [{"charges": "+1/0", "above_valence_band_eV": 4.68, "below_conduction_band_eV": 1.02}, {"charges": "0/-1", "above_valence_band_eV": 4.86, "below_conduction_band_eV": 0.84}, {"charges": "-1/-2", "above_valence_band_eV": 5.22, "below_conduction_band_eV": 0.48}, {"charges": "-2/-3", "above_valence_band_eV": 5.45, "below_conduction_band_eV": 0.25}], "formation_energy_with_fermi_level_at_valence_band_top_eV": {"+1": -2.93, "0": 1.75, "-1": 6.6, "-2": 11.82, "-3": 17.28}, "formation_energy_with_fermi_level_in_mid_gap_eV": -0.08, "growth_for_these_energies": {"favours_the_defect": "most", "chemical_potentials_from_elements_at_0_K_eV": {"Zr": -1.62, "La": -1.67}, "in_equilibrium_with": ["solid La₂SiO₅ from the Materials Project", "solid ZrSi from the Materials Project", "solid La₂Zr₂O₇ from the Materials Project"]}, "unpaired_electrons": {"+1": 0, "0": 1, "-1": 2, "-2": 1, "-3": 0}, "capture_of_a_carrier": {"charge_before": 0, "captures": "hole", "zero_phonon_line_eV": 4.68, "relaxation_energy_eV": 0.95, "mean_phonon_energy_meV": 53, "huang_rhys_factor": 17.9, "classical_barrier_to_nonradiative_capture_eV": 3.64, "emission_peak_if_radiative_eV": 3.72, "emission_width_at_300_K_eV": 0.6}}, "structure": {"cell": {"a": 18.127, "b": 7.642, "c": 5.795}, "sites": [["La", "4c", 0.0095, 0.25, 0.0124], ["La", "4c", 0.2185, 0.25, 0.0275], ["La", "8d", 0.1053, 0.0085, 0.514], ["Si", "4c", 0.3082, 0.25, 0.4927], ["O", "4c", 0.1166, 0.25, 0.2592], ["O", "4c", 0.1246, 0.25, 0.7688], ["O", "4c", 0.3386, 0.25, 0.7605], ["O", "4c", 0.3764, 0.25, 0.3014], ["O", "8d", 0.0043, 0.5148, 0.26], ["O", "8d", 0.2409, 0.5747, 0.9328]], "relaxed_in": "r²SCAN", "starting_structure": "a guess, made by putting other elements into another crystal's structure, and relaxing or resizing it with learned potentials"}, "ground_state": {"method": "r²SCAN", "program": "our DFT code", "energy_above_hull_meV_per_atom": 0, "magnetic_order": "none"}, "notes_on_the_results": {"notes": ["Charges from +1 to −3 were calculated, in a supercell of 104 atoms whose images lie 9.6 Å apart. There, at one mean-value k-point, away from Γ, VASP relaxed 21 defect structures with PBEsol, and then, with r²SCAN, the best at each charge that the defect held. A relaxation stops, often at its first step in the second functional, once it is predicted to gain under 4 meV more in the first or 8 meV in the second, and that gain is counted. One that runs out of steps may have up to 50 meV left. The size correction (after Kumagai and Oba) uses a static permittivity of 15.2 to 19.7 by axis. Of three sites it is on the one that is lowest at a charge of +1, by 0.34 and 0.96 eV in PBEsol. Its other charges were started only there, and on another site its levels may differ.", "Aligned by the mean electrostatic potential, HSE06's valence-band top lies 0.66 eV below r²SCAN's, and its conduction-band bottom 0.48 eV above r²SCAN's, whose gap is 4.56 eV with the supercell's settings. Unless it is said below, a deep level stays put while those edges move, so its depth changes by that edge's shift.", "At a charge of +1, it has 7 O at 2.14 to 2.31 Å, where La had 7 O at 2.41 to 2.64 Å. At a charge of 0, with one unpaired electron and 69% of the atoms' spin on five La, it has 7 O at 2.15 to 2.29 Å, where La had 7 O at 2.41 to 2.64 Å. At a charge of −1, with two unpaired electrons, it has 6 O at 2.13 to 2.15 Å, where La had 7 O at 2.41 to 2.64 Å (of which 1 O is now 3.37 Å away), and lies 0.3 Å off the site. At a charge of −2, with one unpaired electron and 66% of the atoms' spin on five La, it has 6 O at 2.12 to 2.16 Å, where La had 7 O at 2.41 to 2.64 Å (of which 1 O is now 3.42 Å away), and lies 0.3 Å off the site. At a charge of −3, it has 6 O at 2.12 to 2.16 Å, where La had 7 O at 2.41 to 2.64 Å (of which 1 O is now 3.46 Å away), and lies 0.4 Å off the site.", "At a charge of 0 the defect can capture a hole from the valence-band top, which frees 4.68 eV. The atoms then move, by 2.8 amu^½ Å in mass-weighted distance, and give 0.95 eV to phonons, so the emission peaks at 3.72 eV. Of that relaxation, 0.27 eV is the correction for the cell's size, mostly for the ions' polarisation beyond it. The motion and its forces are only those within the cell. By the forces that set off that motion, the phonons' mean energy is 53 meV, and so the Huang–Rhys factor is 18. That makes the band 0.53 eV wide at half its height in the cold, and 0.60 eV at 300 K. The two states' parabolas cross 3.6 eV up, which is the classical barrier to capture without light. Any error in HSE06's gap passes into these energies. Stiff modes rule the phonons' mean energy, so the Huang–Rhys factor is a lower bound. This isn't the light of a transition within Zr's own d or f shells, which wasn't calculated. The hole is taken from its band's edge, though by this method it first traps itself in this crystal, by 0.85 eV, which would lower the zero-phonon line by as much. In our tests in GaN, this method's emission peaks were 0.15 to 0.9 eV too low.", "Where Zr has a partly filled d or f shell, its levels are less sure, since r²SCAN misplaces such a shell. Much of the conduction-band bottom lies on La, whose 4f levels r²SCAN misplaces, so the defect's levels are less sure than usual. That near the conduction-band bottom, and at so high a charge, (−2/−3) may not lie in the gap at all, given the error of the correction for the cell's size.", "O₂ is taken as no richer than at 1000 K and 1 bar, and all else is at 0 K. With the Fermi level less than 2.93 eV above the valence-band top its energy is below zero, so it would form until it had pushed the Fermi level back.", "The level (−1/−2) lies inside r²SCAN's own conduction band, and would leave the gap if it moved with that edge to HSE06's. The level (−2/−3) lies inside r²SCAN's own conduction band, and would leave the gap if it moved with that edge to HSE06's. The charges 0 and −2 are stable by 0.11 eV at most, which is within this method's error, so they may not all be stable. Each charge's spin was chosen at a k-point that splits degenerate levels, and in PBEsol unless another came close there, so a higher one may be the true one. Only the nearest neighbours are listed, so longer bonds may be left out. HSE06 often makes so wide a gap too narrow, by a few tenths of an eV or, in the widest, by over 2 eV, so levels may lie further from one edge or both than is given, and one just inside the true gap may be missed. The edges' error also passes into the formation energies of charged states, and of those with a shallow or localised carrier."], "on_the_method": {"known_error": "Twenty donors' levels were 0.15 eV from measured ones on average, but the seven deeper than 0.1 eV were 0.4 off and the worst 1.4; formation energies were 0.5 eV off for Schottky and Frenkel pairs, nearly all in halides, and a like calculation of neutral oxygen vacancies was 0.8 eV off."}}, "run_times": {"this_property": ["Our DFT code, r²SCAN single point (52 atoms, 12 k-points): 14 s on 4 vCPUs (AMD EPYC).", "Our DFT code, HSE06 single point with band energies (52 atoms, 8 k-points, bands at 2 k-points): 5.4 min on 32 vCPUs (AMD EPYC).", "Our DFT code, r²SCAN single point with band energies (52 atoms, 30 k-points, bands at 4 k-points): 11 s on 16 vCPUs (AMD EPYC).", "Our DFT code, r²SCAN DFPT Γ-point phonons, permittivity and Born charges with their ground state (52 atoms, 12 k-points, further k-points of its own for the field's response): 3.9 min on 16 vCPUs (Intel Xeon).", "pydefect, finite-size charge corrections, 24 runs: 2 to 4 s each on 4 vCPUs, summing to 64 s.", "Its runs, timed or not, include those on the perfect crystal, and any on an element, but not those behind its hull of competing phases."]}}